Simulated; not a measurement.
{"formula": "VOF3", "space_group": "P2_1/c", "property": "band gap", "method": {"name": "HSE06, without phonons or spin–orbit coupling, but for the values that name the coupling", "program": "dft"}, "notes": ["HSE06's band edges were sought on its k-mesh, at points where the ground state's bands lie at or near their edges, and where its own levels pointed to a narrower gap. So a place that symmetry doesn't fix is usually taken from those bands, and is only rough.", "Coordinates of k are in the reciprocal axes of the conventional cell.", "The remaining notes are on the crystal's structure and ground state.", "A crystal with this formula and space group has been made, but this one began from another, predicted structure, and needn't have the same arrangement of atoms."], "caution": "The crystal's structure or ground state is in some doubt; see the notes after the results.", "values": {"band_gap_eV": 5.35, "gap_type": "indirect", "valence_top_at": "near k = (0.36, 0.01, 0.45)", "conduction_bottom_at": "zone-boundary point k = (0.5, 0, 0)", "least_direct_gap_eV": 5.39, "least_direct_gap_at": "zone-boundary point k = (0.5, 0, 0)", "band_gap_with_spin_orbit_eV": 5.35}, "structure": {"cell": {"a": 4.714, "b": 12.022, "c": 4.706, "beta": 72.78}, "sites": [["V", "4e", -0.0199, 0.1567, 0.2787], ["O", "4e", 0.24, 0.5709, 0.0297], ["F", "4e", 0.2235, 0.7068, 0.4818], ["F", "4e", 0.2175, 0.1927, 0.5009], ["F", "4e", 0.2331, 0.0768, 0.0224]], "relaxed_in": "r²SCAN+rVV10", "starting_structure": "a calculated one from the Materials Project"}, "ground_state": {"method": "r²SCAN+rVV10", "program": "dft", "energy_above_hull_meV_per_atom": 15, "band_gap_eV": 3.76, "magnetic_order": "none"}, "notes_on_the_results": {"notes": ["Spin–orbit coupling doesn't change the gap in r²SCAN on this structure, and so is taken not to change HSE06's.", "The remaining notes are on the crystal's structure and ground state.", "The crystal's relaxation moved far from the starting structure.", "The crystal lies 15 meV per atom above another structure of this formula, one from our own calculations in space group P2_1/c too but with its atoms arranged differently."], "on_the_method": {"known_error": "In our tests on 35 oxides of early transition metals to which it gave over 4 eV, HSE06's gap was always wider than the measured one, mostly an edge of absorption, by 1.0 eV on average."}}, "run_times": {"this_property": ["HSE06 single point with band energies (20 atoms, 20 k-points, bands at 7 k-points): 15 s on 16 vCPUs (Intel Xeon).", "r²SCAN single point (20 atoms, 32 k-points): 12 s on 4 vCPUs (Intel Xeon).", "r²SCAN single point (20 atoms, 189 k-points): 10 s on 16 vCPUs (Intel Xeon).", "r²SCAN single point with band energies, 2 runs (20 atoms, 32 k-points): 8 s (bands at 40 k-points) and 18 s (bands at 112 k-points) on 16 vCPUs (Intel Xeon).", "r²SCAN single point with band energies (20 atoms, 32 k-points, bands at 17 k-points): 11 s on 4 vCPUs (Intel Xeon).", "r²SCAN+SOC single point with band energies (20 atoms, 32 k-points, with a search for the band edges over many further k-points): 11 s on 16 vCPUs (Intel Xeon).", "Together these used 18 vCPU-minutes.", "Of these, the runs added for a study of the band edges with spin–orbit coupling (methods run: r²SCAN, r²SCAN+SOC) used 14 vCPU-minutes.", "A calculation may also rest on runs that weren't added for it."]}}